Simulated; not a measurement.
{"step": "AlCl3* → AlCl2* + Cl*", "face": "NiAl(100)", "about": "Part of a network of reactions for the thermal atomic layer deposition of NiAl on itself. The slab was cut from the crystal at rev-vdW-DF2's lattice (a = 2.881 Å), and is 8.6 Å thick, with its lowest 57% of atoms held and Al outermost. In rev-vdW-DF2 its surface energy is 26% above that of the lowest face that was tried, (110), at chemical potentials midway between those of the film's equilibria with its two neighbouring solids. In rev-vdW-DF2's tests of this slab with Cl, CO and an adatom, a finer k-mesh than the energies' moved an energy of adsorption by up to 0.02 eV (1.4%), a wider cell (where the site was the same) by 0.007 eV (0.4%), and more held layers by 0.03 eV (1.9%), where the percentages are of those energies' mean size.", "method": "Plane-wave PAW DFT in our DFT code. rev-vdW-DF2 made the structures and vibrations, from starts that learned potentials proposed, and r²SCAN+rVV10, optB88-vdW and RPBE are single points on those structures. optB88-vdW is close kin to rev-vdW-DF2, so their agreement shows little, and RPBE has no dispersion, so it binds large fragments too weakly. A star marks what is adsorbed. Each fragment is alone in its cell on a clean face, where a film that grows is crowded and rough. Energies are electronic, with no zero-point energy unless they say so. The slab is Al48Ni36, with its lowest 48 atoms held, in a cell of 1.00 nm² by 25 Å, with a dipole correction. Its k-mesh is 2×2 shifted for structures and 3×3 shifted for energies, which are extrapolated from a Gaussian smearing of 0.2 eV. Each energy had a search for lower electronic states. rev-vdW-DF2's also tested for a magnet, and the other methods have spin only where it found one. Wavenumbers are with the slab held still, so by the reduced mass the stretch of a bond to one of its atoms is too low, by up to about half where that atom is much the lighter. Reactants and products are each at their lowest found, and apart, from runs that aren't among those timed here. For a metal complex that any cycle doses, a whole silane, H2, O2, O3 and N2O, that is only among the forms in which it lands from the gas. Free molecules and solids were relaxed in rev-vdW-DF2 too, in cells and meshes of their own, and each method has one cutoff for them and the slab. Atoms count as bonded within 1.22 times the sum of their covalent radii plus 0.1 Å, and hollows of different stacking aren't told apart.", "search": "The learned potential PET-MAD began 18 scans and 40 guesses with the bonds half made, and refined the lowest, which it also tried at 24 other places. Another learned potential climbed from 32 copies of the lowest tops. DFT tried 3 of the lowest paths, and a lower one may exist. Moves between sites and conformers are taken to be faster than the step. One calculator jumped between all these structures, which is the likely cause of any warning on its trajectory's energy.", "known_errors": ["Against 15 barriers of small molecules on Ru, Rh, Ir and NiAl, derived from measurements (three are those of functionals that match molecular beams, one of them RPBE), the mean absolute error was 0.41 eV (46% of the mean size) in rev-vdW-DF2, 0.50 (55%) in r²SCAN+rVV10, 0.35 (39%) in optB88-vdW and 0.16 (18%) in RPBE. On average rev-vdW-DF2 put the 7 from the gas 0.56 eV (77%) too low, the 5 splittings on the surface 0.29 eV (31%) too low and the 3 recombinations 0.28 eV (22%) too high. In rev-vdW-DF2, 29 differences between them of over 0.2 eV (0.87 on average) were 58% off, and 86% had the right sign. So rev-vdW-DF2 missed our pass mark (0.2 eV and 25%, with differences under 50% off and 85% right in sign). RPBE met it. Trends between faces are barely tested. No measured case had a halogen, a precursor or a large ligand, or was on Mo or a silicide.", "In all 26 whole reactions that were checked against tabulated enthalpies (of metal halides, carbonyls and RuO₄), all four methods put the way from the gaseous precursor to the film too far uphill, by a mean 1.6 to 1.9 eV a molecule (47% to 57% of the mean size). Their spread doesn't show this error, and how it's shared among the steps is unknown.", "A random 162 steps were searched again on PET-MAD alone, about three times as hard and from another seed. In rev-vdW-DF2 its top was over 0.1 eV lower (about 14% of a typical barrier) in 24, and that much higher in 11. Only 10 of the lower ones were converged saddles that lead to the products, and those were at most 0.5 eV lower.", "As a test of the program alone, VASP made r²SCAN+rVV10 single points on the same structures for 1099 steps of smaller fragments without spin. Its barriers differed from our DFT code's by a mean 0.004 eV (0.6% of their mean size), and by at most 0.03."], "outcome": "The top is a saddle that was converged on DFT's forces, with a negative curvature along its mode. DFT relaxations from its two sides gave the structures before and after it. Those could stop at 0.05 eV/Å, so either may be a shelf and no true minimum.", "top_above_the_reactants_eV": {"rev-vdW-DF2": 0.26, "r²SCAN+rVV10": 0.34, "optB88-vdW": 0.26, "RPBE": 0.24, "range": "0.10 eV, 36% of their mean size (0.08 eV without RPBE)"}, "top_above_the_free_molecule_eV": {"rev-vdW-DF2": -2.47, "r²SCAN+rVV10": -2.57, "optB88-vdW": -2.55, "RPBE": -1.64, "range": "0.93 eV, 40% of their mean size (0.10 eV without RPBE)", "signs": "agree"}, "reaction_energy_eV": {"rev-vdW-DF2": -0.01, "r²SCAN+rVV10": 0.01, "optB88-vdW": 0.01, "RPBE": -0.06, "range": "0.07 eV, of values near zero (0.02 eV without RPBE)", "signs": "too near zero to tell"}, "rates": {"about": "By transition-state theory, at kT/h over the highest in free energy of the top and the two sides, with no tunnelling, diffusion or count of equivalent paths. Where two fragments meet, a constant is per site, and is to be multiplied by both coverages. The adsorbate's atoms vibrate harmonically on a rigid slab, with imaginary modes and those under 50 cm⁻¹ raised to that, which understates the entropy of what is loosely bound.", "°C": [200, 300, 400], "forward": {"rev-vdW-DF2_zero_point_change_to_the_top_eV": -0.02, "rev-vdW-DF2_prefactor_over_the_top_at_300_°C_per_s": "8.5e+12", "log10_rate_constant_per_s": {"rev-vdW-DF2": [10.3, 10.8, 11.1], "r²SCAN+rVV10": [9.5, 10.1, 10.5], "optB88-vdW": [10.3, 10.8, 11.2], "RPBE": [10.5, 11.0, 11.3], "range": [1.0, 0.9, 0.8], "range_without_RPBE": [0.8, 0.7, 0.7]}}, "backward": {"rev-vdW-DF2_zero_point_change_to_the_top_eV": -0.01, "rev-vdW-DF2_prefactor_over_the_top_at_300_°C_per_s": "5.2e+12", "log10_rate_constant_per_s": {"rev-vdW-DF2": [9.8, 10.3, 10.7], "r²SCAN+rVV10": [9.3, 9.9, 10.3], "optB88-vdW": [10.2, 10.6, 10.9], "RPBE": [9.6, 10.1, 10.5], "range": [0.9, 0.7, 0.6], "range_without_RPBE": [0.9, 0.7, 0.6]}}, "from_the_gas": {"about": "Of an ideal gas that is trapped at every collision, and then either leaves or takes this step, on 15 sites a nm².", "collisions_per_site_and_s_at_10_Pa": [7000.0, 6400.0, 5900.0], "log10_chance_per_collision": {"rev-vdW-DF2": [0.0, 0.0, 0.0], "r²SCAN+rVV10": [0.0, 0.0, 0.0], "optB88-vdW": [0.0, 0.0, 0.0], "RPBE": [0.0, 0.0, 0.0], "range": [0.0, 0.0, 0.0], "range_without_RPBE": [0.0, 0.0, 0.0]}}}, "in_rev-vdW-DF2": {"apart": {"AlCl3*": "Al to 1 Al; Cl to 1 Al (×2)", "AlCl2*": "Al to 2 Al; Cl to 1 Al", "Cl*": "Cl to 2 Al"}, "along_the_path": {"before": {"eV_against_the_top_on_the_structures_mesh": -0.27, "parting_Al1–Cl4_Å": 2.36, "bonded": "Al to 1 Al; Cl to 1 Al (×2)"}, "top": {"eV_against_the_top_on_the_structures_mesh": 0.0, "parting_Al1–Cl4_Å": 3.29, "bonded": "Al to 1 Al; Cl to 1 Al (×2)"}, "after": {"eV_against_the_top_on_the_structures_mesh": -0.15, "parting_Al1–Cl4_Å": 4.35, "bonded": "Al to 2 Al; Cl to 1 Al (×2)"}}, "at_the_top": {"bonds_to_the_slab_Å": {"Al1–Al(s)": [2.5], "Cl2–Al(s)": [2.36], "Cl4–Al(s)": [2.21]}, "own_bonds_Å": {"Al1–Cl2": 2.34, "Al1–Cl3": 2.11}, "bader_charge_e": -1.58, "bader_charges_e": {"Al1": 0.95, "Cl2": -0.89, "Cl3": -0.8, "Cl4": -0.84}, "work_function_eV": {"clean": 4.22, "with_it": 4.97}, "largest_move_of_a_slab_atom_Å": 0.12, "wavenumbers_cm-1": "82i 46 51 59 72 89 102 176 195 277 308 539", "structure_Å": "Al1 0.00 0.00 2.35; Cl2 -1.70 1.61 2.37; Cl3 0.23 -0.69 4.33; Cl4 2.13 2.51 2.31; Al(s) 0.73 0.07 -0.04; Al(s) -1.68 1.73 0.02; Al(s) 2.25 2.51 0.11"}}, "run_times": ["a search for a fragment's poses with the learned potential PET-MAD (88 atoms): 577 s on 16 vCPUs (AMD EPYC).", "a search for a step's saddles with the learned potential PET-MAD (88 atoms): 338 s on 16 vCPUs (AMD EPYC).", "rev-vdW-DF2 search for a saddle and its ends in our DFT code, with the learned potential PET-MAD choosing the steps, 2 runs (88 atoms): 286 to 337 s each on 16 vCPUs (AMD EPYC, Intel Xeon).", "rev-vdW-DF2 relaxation of a slab in our DFT code (84 atoms): 53 s on 16 vCPUs (Intel Xeon).", "rev-vdW-DF2 single point on a slab in our DFT code, with a search for lower electronic states, 3 runs (84 to 88 atoms): 25 to 516 s each on 16 vCPUs (AMD EPYC, Intel Xeon).", "r²SCAN+rVV10 single point on a slab in our DFT code, with a search for lower electronic states, 2 runs (84 to 88 atoms): 126 to 214 s each on 16 vCPUs (AMD EPYC, Intel Xeon).", "optB88-vdW single point on a slab in our DFT code, with a search for lower electronic states, 2 runs (84 to 88 atoms): 37 to 100 s each on 16 vCPUs (AMD EPYC, Intel Xeon).", "RPBE single point on a slab in our DFT code, with a search for lower electronic states, 2 runs (84 to 88 atoms): 44 to 58 s each on 16 vCPUs (Intel Xeon).", "searches for saddles and their ends with a learned potential, and not DFT (88 atoms): 16 s on one shared H100.", "rev-vdW-DF2 force constants of an adsorbate by finite differences in our DFT code (88 atoms): 277 s on 16 vCPUs (AMD EPYC)."]}